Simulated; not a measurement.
{"formula": "AgTiF5", "space_group": "Immm", "property": "Seebeck coefficient against doping and temperature", "of": {"carriers": "electrons"}, "method": {"name": "Boltzmann equation at a constant relaxation time, on HSE06's bands with spin–orbit coupling, as our own script fitted them to its levels and r²SCAN's", "program": "The DFT code and BoltzTraP2 26.3.1", "known_error": "In our only tests with gaps over 1 eV in r²SCAN, on three oxides and TiCoSb, whose gaps reach 2.2 eV, it fell short of all 14 measured coefficients, typically by a third."}, "notes": ["BoltzTraP2 interpolated the bands from 192 k-points that symmetry leaves distinct, and misses further points near the edges by about 1 meV.", "Each mass is that of one parabolic band with as many electrons and the same conductivity or Seebeck coefficient.", "While one sign of carrier conducts, the coefficient depends on how the relaxation time changes with energy, and not on its length. The second set of values has scattering in proportion to the density of states, which in doped crystals missed measurements by more, nearly always falling short, and sometimes had the wrong sign.", "Doping only moves the Fermi level in the static crystal's bands, which is crude at 10²¹ per cm³. Phonon drag and polarons are left out, and whether the crystal can be so doped or so heated isn't calculated.", "The remaining notes are on the crystal's structure and ground state.", "r²SCAN puts Cu's and Ag's filled d levels too high, so such a compound's gap is typically 1 to 2 eV too narrow, and can close."], "caution": "Some of these results are doubtful; see the notes after them.", "structure": {"cell": {"a": 3.897, "b": 6.775, "c": 8.36}, "sites": [["Ag", "2a", 0, 0, 0], ["Ti", "2c", 0.5, 0.5, 0], ["F", "2d", 0.5, 0, 0.5], ["F", "4h", 0, 0.274, 0.5], ["F", "4i", 0, 0, 0.281]], "relaxed_in": "r²SCAN", "starting_structure": "a calculated one from the Alexandria database"}, "values": {"net_doping_per_cm3": [1e+18, 1e+19, 1e+20, 1e+21], "seebeck_coefficient_microvolt_per_K": {"300 K": [-709, -511, -313, -122], "600 K": [-785, -586, -388, -197], "900 K": [-833, -634, -436, -242]}, "seebeck_coefficient_with_scattering_by_density_of_states_microvolt_per_K": {"300 K": [-688, -490, -292, -97], "600 K": [-751, -553, -355, -160], "900 K": [-801, -603, -405, -212]}, "seebeck_coefficient_by_axis_microvolt_per_K": {"a": {"300 K": [-719, -521, -323, -136], "600 K": [-806, -607, -410, -219], "900 K": [-853, -655, -457, -262]}, "b": {"300 K": [-692, -494, -295, -94], "600 K": [-734, -535, -336, -132], "900 K": [-759, -561, -362, -159]}, "c": {"300 K": [-668, -471, -282, -248], "600 K": [-926, -728, -532, -340], "900 K": [-922, -724, -525, -320]}}, "conductivity_over_relaxation_time_1e18_per_ohm_m_s": {"300 K": [0.0085, 0.085, 0.85, 7.8], "600 K": [0.0071, 0.071, 0.7, 6.6], "900 K": [0.0061, 0.061, 0.6, 5.8]}, "conductivity_over_relaxation_time_by_axis_1e18_per_ohm_m_s": {"a": {"300 K": [0.016, 0.16, 1.6, 15], "600 K": [0.015, 0.15, 1.5, 15], "900 K": [0.014, 0.14, 1.4, 14]}, "b": {"300 K": [0.0097, 0.097, 0.95, 7.9], "600 K": [0.0062, 0.062, 0.61, 5.0], "900 K": [0.004, 0.04, 0.39, 3.3]}, "c": {"300 K": [1.5e-05, 0.00015, 0.0014, 0.0085], "600 K": [2.4e-05, 0.00024, 0.0024, 0.028], "900 K": [3.6e-05, 0.00036, 0.0036, 0.039]}}, "fermi_level_above_the_conduction_band_bottom_eV": {"300 K": [-0.16, -0.1, -0.04, 0.04], "600 K": [-0.37, -0.25, -0.13, 0.01], "900 K": [-0.59, -0.42, -0.23, -0.04]}, "conductivity_mass_in_electron_masses": {"300 K": [3.3, 3.3, 3.3, 3.6], "600 K": [4.0, 4.0, 4.0, 4.3], "900 K": [4.6, 4.6, 4.7, 4.9]}, "seebeck_mass_in_electron_masses": {"300 K": [5.3, 5.3, 5.2, 4.6], "600 K": [4.8, 4.8, 4.8, 4.7], "900 K": [4.6, 4.6, 4.6, 4.6]}, "highest_power_factor_over_relaxation_time_1e10_W_per_m_K2_s": {"300 K": 13, "600 K": 25, "900 K": 34}, "doping_at_that_power_factor_per_cm3": {"300 K": 5e+20, "600 K": 1e+21, "900 K": 1e+21}, "seebeck_coefficient_at_that_power_factor_microvolt_per_K": {"300 K": -173, "600 K": -197, "900 K": -242}, "gap_of_these_bands_eV": 3.3}, "ground_state": {"method": "r²SCAN", "program": "dft", "energy_above_hull_meV_per_atom": 5, "magnetic_order": "none"}, "notes_on_the_results": {"notes": ["The bands are r²SCAN's, corrected by a fit to HSE06's own levels at 60 k-points. Near the edges the fit misses a point that is left out of it by about 2 meV, on average.", "The bands have a gap of 3.30 eV, against a gap of 1.81 eV in r²SCAN with spin–orbit coupling.", "Within 0.3 eV of their bottom, the conduction bands have minima at the zone-boundary point k = (0, 0.5, 0.5) (one valley) and at the zone-boundary point k = (0, 0.5, 0.5) (one valley, 0.19 eV higher). Here k is in the reciprocal axes of the conventional cell. Valleys with a barrier of under 15 meV between them count as one.", "The values without an axis are for grains of all orientations side by side. It can conduct under 5% as well along c as it does at best, so the coefficient there is of little use.", "The highest power factor is sought among the dopings of 10¹⁷ to 10²¹ per cm³ that give the coefficient the carriers' own sign, and leave the Fermi level within 0.5 eV of the gap. At 600 and 900 K it is still rising at one of those limits."]}, "run_times": {"this_property": ["r²SCAN+SOC single point with band energies, 2 runs (7 atoms, 96 k-points): 7 s (bands at 71 k-points) and 13 s (bands at 150 k-points) on 16 vCPUs (AMD EPYC).", "r²SCAN+SOC single point with band energies, 2 runs (7 atoms, 96 k-points): 10 s (bands at 12 k-points) and 10 s (bands at 11 k-points) on 4 vCPUs (AMD EPYC).", "Gaussian-process model of a hybrid's correction to the bands, 3 runs: 1 to 2 s each on 4 vCPUs (AMD EPYC), summing to 4 s.", "HSE06+SOC single point with band energies, 2 runs (7 atoms, 45 k-points, light settings): 37 s (bands at 28 k-points) and 41 s (bands at 20 k-points) on 16 vCPUs (AMD EPYC).", "BoltzTraP2, band interpolation and Boltzmann transport (7 atoms, 8 bands, 192 irreducible k-points): 5 s on 4 vCPUs (AMD EPYC).", "BoltzTraP2, band interpolation and search for valleys (7 atoms, 8 bands, 192 irreducible k-points): 3 s on 4 vCPUs (AMD EPYC).", "Together these used 28 vCPU-minutes."]}}